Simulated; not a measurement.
{"material": "amorphous SiO₂/largely crystalline HfO₂ with an oxide layer of 75% Sc and 25% Al", "family": "dipole layers between amorphous silica and largely crystalline hafnia", "design": {"dopant": "Sc", "codopant": "Al", "share": 25}, "added_cations_1e14_per_cm2": {"Al": 1.81, "Sc": 5.44}, "method": "Learned potentials made this structure. NEP89 quenched the two films, and PET-MAD relaxed them, and then, with every mass set to 25 u, melted the middle of the stack at 5000 K, held it at 3200 K for 4.5 ps, cooled it to 1400 K in 9 ps and then to 100 K, and relaxed it. r²SCAN at 500 eV (PAW, Γ point, dipole correction) then relaxed it for up to 12 steps, towards 0.12 eV/Å. Atoms tagged 0 stayed where the potentials put them, and those tagged 2 moved as one body. The undoped stacks' and crystalline oxides' values were calculated beforehand in the DFT code, with the same PAW files. A threshold shift is the vacuum step of a blank, which is the same stack with a layer of HfO₂, less this stack's.", "check_against_measurements": "This method missed its check: for six elements, differences between mean shifts were 0.32 V off, where 0.25 was allowed and predicting no change gives 0.44. That supports a large change's direction, and not its size. The other quantities are unchecked. Measured with Al alone, in other stacks: +40 mV for each 10¹⁴/cm² (Suarez-Segovia et al., IEEE Electron Device Letters), and +0.12 V for 0.56 nm of its oxide (Zheng et al., IEEE Transactions on Electron Devices, 2022). Measured with Sc alone, in other stacks: −0.05 V for a whole film of its oxide, with fixed charge taken out (Adachi et al., ECS Transactions 11(4), 157, 2007).", "limits": "There is no silicon channel, gate metal or fixed charge, and the layer was put at the interface by hand. The potentials have no explicit long-range electrostatics. PET-MAD's energies favour large dipoles more than r²SCAN's do, so it probably exaggerates differences between layers. The slab's free faces can set its gap. The melt's height is fixed by an assumed volume for each oxide, which the added thickness mostly repeats.", "note": "This is one small glass. Its step scatters from glass to glass by 0.6 to 1.2 V, depending on the layer, so only the mean of many is a prediction. A state's shares are as the DFT code divides it among the atoms, and another division would give other shares.", "zero_of_the_shifts": "The blank only adds HfO₂ to HfO₂, which should shift nothing, yet its vacuum step lies 0.26 ± 0.05 V from that of the stack with no layer, for an unknown cause. So the zero of these shifts is unsure by about that much, and those from the blank were mostly more negative than the measured ones. This layer's mean shift is negative from the blank and positive from the stack with no layer, so the calculation doesn't show which way it moves a threshold.", "threshold_shift_of_all_cells_V": {"mean": -0.063, "standard_error": 0.067, "cells": 127, "mean_from_the_stack_with_no_layer": 0.198}, "r2SCAN": {"vacuum_step_hafnia_less_silica_eV": 0.559, "slab_gap_eV": 2.847, "highest_filled_state_shares": {"O": 0.95, "Si": 0.0, "Hf": 0.05, "Sc": 0.0, "Al": 0.0}, "lowest_empty_state_shares": {"O": 0.17, "Si": 0.01, "Hf": 0.01, "Sc": 0.81, "Al": 0.0}, "threshold_shift_V": -1.849, "largest_force_left_eV_per_angstrom": 0.106, "dopants": {"Al": {"effective_coordination_number": 4.45, "oxygen_bond_angstrom": 1.81, "share_of_its_oxygens_on_Si": 0.0, "share_of_its_oxygens_on_Hf": 0.78}, "Sc": {"effective_coordination_number": 4.77, "oxygen_bond_angstrom": 2.078, "share_of_its_oxygens_on_Si": 0.27, "share_of_its_oxygens_on_Hf": 0.69}}, "Si_O_Si_bridges": 44, "oxygens_on_one_Si": 8, "O_O_bonds": 0}, "structure_from_the_learned_potentials": {"cell_angstrom": [10.5, 10.5, 29.0], "elements": "O O O Si O Si Si Si Si O O O Si O O Si O O Si O Si O O Si O Si O Si O Si O O O O O Si O O Si O Si O O O O O O Si O O O O O O O Si O Si Si Si Si O Si O O O O O Si O O O O Hf O Hf Hf O O O O O O O O O Hf Hf O O O Hf O Hf O O O O Hf O Hf O O O Hf O Hf Hf O O O O Hf Hf Hf O Hf Hf O Hf O O O Hf Hf Hf O O O Hf O Hf O O O O O O O O Hf O O O Sc Al O O O O Sc Sc Sc O Sc O Sc Al O O O O O O", "tags": "10100111100101111100001100001000111111010101001000010001111010110101010022122122122221112121112222212211211121221221111211112212122111212111122211111111111111111111", "positions_angstrom": [[2.251, 7.776, 10.984], [8.64, 5.703, 7.764], [1.996, 9.702, 9.263], [5.654, 4.928, 6.954], [6.681, 10.021, 9.064], [6.003, 0.982, 9.33], [3.231, 4.779, 12.136], [2.813, 7.761, 12.505], [1.559, 4.771, 9.494], [6.353, 4.644, 8.401], [8.553, 8.902, 7.646], [0.949, 1.637, 12.78], [1.719, 0.686, 8.745], [8.463, 0.655, 12.295], [9.375, 6.339, 11.374], [9.383, 9.998, 11.62], [4.542, 0.89, 10.015], [0.47, 9.966, 11.775], [2.967, 1.622, 6.176], [2.766, 3.223, 5.865], [8.082, 9.222, 9.143], [2.188, 3.916, 8.234], [7.751, 7.847, 9.976], [1.535, 0.708, 11.648], [8.873, 7.211, 5.617], [7.969, 4.474, 8.611], [9.904, 9.843, 5.605], [2.728, 4.519, 6.819], [2.251, 3.842, 12.938], [0.227, 0.651, 6.146], [0.451, 7.987, 6.987], [4.494, 1.259, 5.683], [6.62, 2.236, 13.18], [9.147, 10.051, 10.008], [8.13, 4.45, 10.203], [2.861, 8.408, 9.582], [1.492, 1.451, 10.168], [9.188, 3.996, 12.442], [8.563, 2.838, 6.223], [3.02, 0.015, 11.91], [8.208, 5.837, 6.193], [6.879, 1.773, 10.504], [2.876, 1.287, 7.77], [5.81, 10.404, 11.995], [8.455, 3.114, 7.837], [5.592, 3.574, 6.089], [4.822, 4.467, 12.136], [9.53, 8.482, 6.433], [0.432, 0.506, 7.762], [6.58, 5.996, 6.146], [1.726, 0.815, 5.484], [2.954, 6.204, 12.968], [4.114, 5.325, 7.08], [0.811, 6.047, 8.773], [7.326, 1.817, 5.808], [8.173, 7.418, 11.48], [6.854, 6.896, 12.343], [4.417, 10.203, 11.119], [5.763, 7.629, 13.401], [1.43, 6.865, 7.521], [6.929, 1.115, 12.03], [1.761, 5.754, 6.37], [9.482, 4.754, 11.081], [0.288, 4.173, 10.339], [8.563, 4.352, 5.538], [4.411, 8.224, 12.628], [5.712, 1.647, 7.922], [4.326, 8.884, 10.115], [5.797, 2.002, 6.351], [8.787, 8.653, 12.284], [2.737, 7.598, 8.151], [9.898, 2.016, 5.842], [8.282, 2.922, 21.703], [9.756, 9.921, 23.087], [6.294, 8.833, 14.334], [9.757, 2.921, 23.087], [1.918, 8.171, 21.984], [4.439, 8.008, 19.468], [0.551, 4.669, 23.455], [3.031, 6.421, 21.7], [7.94, 4.212, 16.716], [5.752, 6.423, 21.506], [8.61, 1.172, 23.516], [3.359, 4.671, 23.514], [8.28, 6.424, 21.704], [8.115, 1.461, 16.472], [8.28, 0.403, 18.157], [8.655, 7.889, 16.992], [0.551, 8.172, 23.458], [9.846, 6.377, 17.79], [5.751, 9.921, 21.506], [5.723, 9.647, 19.495], [4.653, 5.337, 18.203], [3.102, 8.414, 18.023], [0.505, 2.92, 21.499], [5.799, 1.171, 23.463], [3.033, 2.921, 21.699], [8.611, 8.173, 23.516], [4.505, 2.92, 23.09], [9.361, 9.216, 18.602], [7.168, 1.172, 21.991], [3.358, 1.172, 23.513], [4.616, 7.667, 16.6], [2.005, 8.311, 13.807], [7.17, 4.672, 21.99], [0.037, 5.402, 15.018], [5.763, 6.402, 19.401], [0.63, 9.992, 19.35], [0.502, 9.92, 21.5], [7.06, 4.876, 19.848], [0.503, 6.422, 21.501], [8.612, 4.674, 23.515], [8.514, 4.922, 18.508], [7.166, 8.172, 21.993], [1.92, 4.669, 21.984], [1.814, 8.392, 19.633], [6.774, 2.592, 15.405], [1.293, 9.417, 15.474], [9.495, 3.562, 19.374], [4.502, 9.921, 23.09], [3.11, 2.686, 17.661], [1.689, 1.156, 19.873], [6.998, 0.775, 19.595], [0.907, 3.026, 19.333], [1.919, 1.172, 21.983], [9.756, 6.422, 23.087], [7.122, 6.581, 17.846], [5.8, 4.67, 23.46], [9.913, 8.952, 15.858], [4.503, 6.42, 23.09], [5.754, 2.92, 21.505], [5.404, 9.597, 15.951], [1.224, 0.958, 15.629], [0.558, 3.674, 17.272], [3.358, 8.171, 23.512], [5.367, 3.817, 16.143], [0.55, 1.172, 23.455], [7.179, 4.478, 14.357], [5.425, 1.109, 15.757], [4.388, 10.127, 17.973], [0.93, 5.543, 16.707], [3.03, 9.921, 21.7], [8.279, 9.922, 21.703], [5.798, 8.171, 23.465], [3.352, 6.841, 15.171], [8.807, 4.86, 15.14], [6.954, 8.184, 19.888], [1.867, 7.52, 16.531], [8.127, 6.578, 15.509], [2.739, 5.016, 10.571], [10.202, 2.059, 16.366], [6.298, 5.744, 16.11], [6.698, 4.218, 12.485], [9.464, 3.115, 14.871], [0.41, 3.341, 13.414], [3.407, 9.747, 15.565], [3.105, 0.968, 16.828], [3.938, 4.126, 17.176], [2.867, 5.141, 16.116], [1.846, 4.592, 19.812], [10.139, 1.163, 18.283], [7.034, 9.404, 17.318], [1.768, 9.943, 17.578], [5.251, 6.448, 14.392]]}, "structure_after_r2SCAN": {"cell_angstrom": [10.5, 10.5, 29.0], "elements": "O O O Si O Si Si Si Si O O O Si O O Si O O Si O Si O O Si O Si O Si O Si O O O O O Si O O Si O Si O O O O O O Si O O O O O O O Si O Si Si Si Si O Si O O O O O Si O O O O Hf O Hf Hf O O O O O O O O O Hf Hf O O O Hf O Hf O O O O Hf O Hf O O O Hf O Hf Hf O O O O Hf Hf Hf O Hf Hf O Hf O O O Hf Hf Hf O O O Hf O Hf O O O O O O O O Hf O O O Sc Al O O O O Sc Sc Sc O Sc O Sc Al O O O O O O", "tags": "10100111100101111100001100001000111111010101001000010001111010110101010022122122122221112121112222212211211121221221111211112212122111212111122211111111111111111111", "positions_angstrom": [[2.378, 7.655, 10.938], [8.64, 5.703, 7.764], [2.026, 9.692, 9.249], [5.654, 4.928, 6.954], [6.681, 10.021, 9.064], [6.031, 0.991, 9.328], [3.37, 4.56, 11.973], [2.996, 7.499, 12.43], [1.582, 4.771, 9.48], [6.353, 4.644, 8.401], [8.553, 8.902, 7.646], [0.924, 1.467, 12.832], [1.719, 0.686, 8.745], [8.508, 0.54, 12.278], [9.566, 6.318, 11.163], [9.447, 9.912, 11.59], [4.57, 0.931, 10.016], [0.537, 9.854, 11.688], [2.967, 1.622, 6.176], [2.766, 3.223, 5.865], [8.082, 9.222, 9.143], [2.188, 3.916, 8.234], [7.776, 7.816, 9.921], [1.567, 0.63, 11.659], [8.873, 7.211, 5.617], [7.969, 4.474, 8.611], [9.904, 9.843, 5.605], [2.728, 4.519, 6.819], [2.42, 3.532, 12.688], [0.227, 0.651, 6.146], [0.451, 7.987, 6.987], [4.494, 1.259, 5.683], [6.725, 2.133, 13.146], [9.173, 10.028, 9.984], [8.19, 4.4, 10.192], [2.901, 8.401, 9.572], [1.51, 1.416, 10.187], [9.293, 4.055, 12.454], [8.563, 2.838, 6.223], [3.071, -0.013, 11.907], [8.208, 5.837, 6.193], [6.95, 1.728, 10.485], [2.876, 1.287, 7.77], [5.84, 10.349, 11.96], [8.455, 3.114, 7.837], [5.592, 3.574, 6.089], [4.947, 4.267, 11.909], [9.53, 8.482, 6.433], [0.432, 0.506, 7.762], [6.58, 5.996, 6.146], [1.726, 0.815, 5.484], [3.077, 5.93, 12.896], [4.114, 5.325, 7.08], [0.811, 6.047, 8.773], [7.326, 1.817, 5.808], [8.312, 7.312, 11.358], [7.066, 6.601, 12.176], [4.447, 10.226, 11.087], [5.968, 7.269, 13.262], [1.43, 6.865, 7.521], [6.988, 1.034, 11.993], [1.761, 5.754, 6.37], [9.558, 4.716, 11.039], [0.357, 4.098, 10.321], [8.563, 4.352, 5.538], [4.61, 7.871, 12.538], [5.712, 1.647, 7.922], [4.36, 8.911, 10.091], [5.797, 2.002, 6.351], [8.857, 8.543, 12.212], [2.737, 7.598, 8.151], [9.898, 2.016, 5.842], [8.761, 2.339, 21.551], [10.235, 9.338, 22.935], [6.57, 8.421, 14.186], [10.237, 2.338, 22.935], [2.398, 7.588, 21.832], [4.9, 7.5, 19.305], [1.031, 4.086, 23.303], [3.511, 5.838, 21.548], [8.309, 3.755, 16.643], [6.232, 5.84, 21.354], [9.09, 0.59, 23.364], [3.839, 4.088, 23.362], [8.759, 5.842, 21.552], [8.508, 1.005, 16.367], [8.735, -0.067, 18.028], [9.011, 7.415, 16.971], [1.03, 7.589, 23.306], [10.241, 5.884, 17.669], [6.231, 9.339, 21.354], [6.209, 9.106, 19.339], [5.004, 4.887, 18.063], [3.543, 7.89, 17.887], [0.984, 2.338, 21.347], [6.279, 0.588, 23.311], [3.513, 2.339, 21.547], [9.09, 7.591, 23.364], [4.985, 2.337, 22.938], [9.775, 8.728, 18.516], [7.648, 0.59, 21.839], [3.838, 0.589, 23.361], [5.033, 7.12, 16.405], [2.161, 8.098, 13.655], [7.65, 4.09, 21.838], [0.374, 4.925, 14.898], [6.17, 5.857, 19.304], [1.068, 9.444, 19.234], [0.982, 9.337, 21.348], [7.457, 4.299, 19.694], [0.982, 5.839, 21.349], [9.091, 4.091, 23.363], [8.938, 4.404, 18.422], [7.646, 7.59, 21.841], [2.4, 4.087, 21.832], [2.261, 7.841, 19.473], [7.179, 2.218, 15.33], [1.607, 8.955, 15.42], [9.968, 3.054, 19.216], [4.982, 9.338, 22.938], [3.418, 2.203, 17.567], [2.158, 0.586, 19.71], [7.487, 0.248, 19.489], [1.381, 2.463, 19.159], [2.399, 0.589, 21.832], [10.235, 5.839, 22.935], [7.495, 6.089, 17.748], [6.279, 4.088, 23.308], [10.23, 8.524, 15.81], [4.982, 5.837, 22.938], [6.234, 2.338, 21.354], [5.779, 9.197, 15.85], [1.617, 0.478, 15.548], [0.925, 3.182, 17.069], [3.837, 7.588, 23.36], [5.718, 3.355, 16.087], [1.03, 0.59, 23.303], [7.43, 4.173, 14.39], [5.869, 0.662, 15.632], [4.797, 9.615, 17.846], [1.299, 5.05, 16.595], [3.51, 9.339, 21.548], [8.759, 9.34, 21.551], [6.278, 7.588, 23.313], [3.708, 6.343, 15.057], [9.089, 4.492, 15.073], [7.406, 7.614, 19.744], [2.245, 7.022, 16.375], [8.47, 6.183, 15.437], [2.817, 4.99, 10.48], [10.541, 1.596, 16.168], [6.584, 5.339, 16.057], [6.769, 4.185, 12.568], [9.638, 2.723, 14.722], [0.548, 3.274, 13.316], [3.794, 9.252, 15.476], [3.425, 0.46, 16.749], [4.285, 3.632, 17.1], [3.237, 4.646, 15.998], [2.311, 4.03, 19.629], [10.604, 0.663, 18.096], [7.412, 8.936, 17.248], [2.178, 9.404, 17.467], [5.56, 5.96, 14.136]]}, "run_times": ["melt and quench of 2 cells with the learned potential PET-MAD, 64 runs (164 atoms): 2,057 to 5,938 s each on 4 vCPUs (AMD EPYC, Intel Xeon).", "r²SCAN relaxation, 128 runs (164 atoms): 103 to 852 s each on 16 vCPUs (AMD EPYC, Intel Xeon).", "HSE06 single point, 4 runs (164 atoms): 403 to 654 s each on 16 vCPUs (AMD EPYC)."]}